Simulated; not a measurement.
{"formula": "Nb8RhSi2Sb4", "space_group": "I-42m", "property": "orbital make-up of the electronic states", "method": {"name": "r²SCAN, with Löwdin's projections of the states", "program": "our DFT code", "known_error": "In our tests on 61 crystals, our DFT code and VASP agreed within 0.05 eV on a centre and 1 point on a share nine times in ten, but another choice of orbitals often changes a share by 10 to 60% of itself, and typically moves a centre by 0.1 eV, or by 0.3 for an early metal's d and 0.7 for a metal's p."}, "notes": ["Our DFT code projects the states on free atoms' orbitals, made orthogonal by Löwdin's method, and our own script averages over energy, so counts and shares are approximate.", "A shell's centre is the mean energy of the middle 80% of its filled states, over all its element's atoms, and its marks are the means around their 10% and 90% points. Its count includes its share of the bonds, so a formally empty shell has one too.", "Energies are from the Fermi level, and states are counted down to −12 eV, or −17 for Nb 4d, Si 3p, Sb 5s and Sb 5p. A shell may have gaps between its marks, so its centre is a mean and needn't be a level. Weight in a distant band can pull a mark far out, and the centre too.", "Densities of states are of both spins, and are converged to about 5%, except beside narrow peaks and in dips. Those at the Fermi level are averaged over about 0.1 eV, so beside a steep edge they take in its tail.", "The rest of the states lies in shells that aren't named, such as most elements' outer s, or in no orbital, as between the atoms. Most metals' empty p shells aren't projected on, so their neighbours' counts and shares take in part of that weight.", "These states are calculated without spin–orbit coupling, which would split Sb 5p."], "structure": {"cell": {"a": 10.441, "c": 4.99}, "sites": [["Nb", "16j", 0.0823, 0.2935, 0.2432], ["Rh", "2a", 0, 0, 0], ["Si", "4c", 0, 0.5, 0], ["Sb", "8i", 0.1484, 0.1484, 0.7234]], "relaxed_in": "r²SCAN", "starting_structure": "a calculated one, made by putting other elements into a structure from the Materials Project or the Crystallography Open Database and relaxing it with the learned potential PET-OMat"}, "values": {"filled_shells": {"Nb 4d": {"electrons_per_atom": 4.4, "centre_eV": -2.67, "lower_mark_eV": -6.3, "upper_mark_eV": -0.8}, "Rh 4d": {"electrons_per_atom": 8.5, "centre_eV": -2.65, "lower_mark_eV": -4.7, "upper_mark_eV": -1.0}, "Si 3p": {"electrons_per_atom": 2.7, "centre_eV": -4.5, "lower_mark_eV": null, "upper_mark_eV": -2.6}, "Sb 5s": {"electrons_per_atom": 1.4, "centre_eV": -10.68, "lower_mark_eV": -11.4, "upper_mark_eV": -7.7}, "Sb 5p": {"electrons_per_atom": 3.4, "centre_eV": -4.17, "lower_mark_eV": -6.0, "upper_mark_eV": -1.8}}, "states_at_the_fermi_level_per_eV_per_atom": 0.52, "mean_states_per_eV_per_atom_in_ranges_from_the_fermi_level": {"−1.5 to 0 eV": 0.57, "−0.3 to 0 eV": 0.37, "0 to 0.3 eV": 0.55, "0 to 1.5 eV": 0.78}, "shares_at_the_fermi_level_percent": {"Nb 4d": 77, "Sb 5p": 7, "Rh 4d": 5, "Si 3p": 3, "Sb 5s": 1, "the rest": 7}, "states_at_the_fermi_level_per_eV_per_atom_of_its_element": {"Nb 4d": 0.75, "Rh 4d": 0.39, "Si 3p": 0.12, "Sb 5s": 0.012, "Sb 5p": 0.13}}, "ground_state": {"method": "r²SCAN", "program": "our DFT code", "energy_above_hull_meV_per_atom": 18, "magnetic_order": "none"}, "notes_on_the_results": {"notes": ["Part of Si 3p lies far down, among the s bands, which pull its lower mark down to −8.0 eV, so that isn't given as a value.", "Within 1.5 eV of the Fermi level the density of states, per eV and atom and averaged over about 0.1 eV, is highest (1.04) at +1.15 eV. Within 1.5 eV of the Fermi level it is lowest (0.21) at −0.35 eV."]}, "run_times": {"this_property": ["Our DFT code, r²SCAN single point with density of states (15 atoms, 8×8×8 k-mesh, 15×15×15 k-mesh for the density of states): 2.8 min on 16 vCPUs (Intel Xeon)."]}}